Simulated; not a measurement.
{"formula": "La12RuIr6", "space_group": "R-3", "property": "Mössbauer parameters", "of": {"nucleus": "99Ru"}, "method": {"name": "r²SCAN", "program": "dft", "known_error": "In our tests its isomer shifts missed 11 measured ones by 0.06 mm/s on average, of a range of 1.9."}, "notes": ["The parameters are for atoms at rest. Velocities are for the γ ray of 89.4 keV. The coupling is eQVzz, for the excited level's tabulated quadrupole moment Q of +231 mb (Stone, IAEA, INDC(NDS)-0833, 2021).", "The isomer shift is against Ru metal, from the density at the nucleus by a straight line that is fitted to the measured shifts of 11 sites. Four of those are complex ions, which we calculated in salts of our own choice. We haven't compared this nucleus's calculated couplings with measured ones.", "Spin–orbit coupling is left out, which can move the gradients at and beside Ir. In our tests it moved some heavy elements' by next to nothing, and Bi's in Bi₂Se₃ by over half."], "values": {"sites": {"Ru": {"isomer_shift_mm_per_s": 0.41, "quadrupole_coupling_mm_per_s": -0.44, "Vzz_1e21_V_per_m2": -5.66, "asymmetry": 0, "Vzz_axis": "along c"}}}, "structure": {"cell": {"a": 12.803, "c": 12.198}, "sites": [["La", "18f", 0.022, 0.215, 0.3931], ["La", "18f", 0.0362, 0.2036, 0.8836], ["Ru", "3a", 0, 0, 0], ["Ir", "18f", 0.0451, 0.2637, 0.6494]], "relaxed_in": "r²SCAN", "starting_structure": "a calculated one from the Alexandria database"}, "ground_state": {"method": "r²SCAN", "program": "dft", "energy_above_hull_meV_per_atom": 0, "magnetic_order": "none"}, "notes_on_the_results": {"notes": ["By Löwdin's projections, Ru's d orbitals hold 7.60 electrons, and dxy + dx²−y² − (dxz + dyz)/2 − dz² is −0.04, with z along the axis of Vzz. These counts move charge from anions to cations, so they compare only between sites with like neighbours, and to about 0.03 electron. A positive imbalance makes Vzz more positive, but uneven p orbitals, which aren't counted, often outweigh it."]}, "run_times": {"this_property": ["r²SCAN single point with electric field gradients, 2 runs (19 atoms): 15 s (160 k-points) and 29 s (325 k-points) on 16 vCPUs (AMD EPYC).", "r²SCAN single point (19 atoms, 160 k-points): 27 s on 16 vCPUs (AMD EPYC).", "Together these used 19 vCPU-minutes."]}}